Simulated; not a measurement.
{"formula": "RbFePdF6", "space_group": "P312", "property": "refractive index and optical absorption", "method": {"name": "r²SCAN+U by independent particles, moved to HSE06's gap, without excitons, local fields, phonons or spin–orbit coupling", "program": "dft", "known_error": "We have no test on magnets, and in our tests on 54 other crystals with direct gaps over 1.2 eV, it missed the refractive index measured below the gap by 3% on average."}, "notes": ["In a magnet one shift for all transitions is crude, and those within an ion's own shell, which colour many such crystals, are missing.", "The onsets share the error of HSE06's gap. In our tests on 44 magnetic insulators of 3d metals, HSE06 missed the measured gap, mostly an edge of absorption, by 0.7 eV on average, and was usually too wide.", "Coordinates of k are in the reciprocal axes of the conventional cell.", "The remaining notes are on the crystal's structure and ground state.", "r²SCAN+U can choose the wrong magnetic order, or give one to a crystal that really has none."], "caution": "The crystal's structure or ground state is in some doubt; see the notes after the results.", "structure": {"cell": {"a": 5.565, "c": 5.942}, "sites": [["Rb", "1a", 0, 0, 0], ["Fe", "1d", "1/3", "2/3", 0.5], ["Pd", "1f", "2/3", "1/3", 0.5], ["F", "6l", 0.031, 0.3897, 0.6833]], "relaxed_in": "r²SCAN+U (U = 2.5 eV on Fe)", "starting_structure": "a calculated one from the Alexandria database"}, "values": {"refractive_index_at_long_wavelengths": 1.5, "electronic_permittivity": 2.26, "refractive_index_at_589_nm": 1.52, "refractive_index_at_589_nm_by_polarisation": {"across c": 1.54, "along c": 1.48}, "birefringence_at_long_wavelengths": 0.056, "birefringence_at_589_nm": 0.065, "abbe_number": 34, "onset_of_direct_absorption_at_1_per_μm_eV": 4.16, "onset_above_band_gap_eV": 0.02, "onset_of_direct_absorption_at_10_per_μm_eV": 4.25, "direct_absorption_at_589_nm_per_μm": 0, "efficiency_of_an_ideal_solar_cell_0.5_μm_thick_by_direct_absorption_percent": 0.0}, "ground_state": {"method": "r²SCAN+U", "program": "dft", "energy_above_hull_meV_per_atom": 37, "magnetic_order": "ferrimagnetic", "kind_of_order_is_decided_in_this_method": false}, "notes_on_the_results": {"notes": ["Every transition is moved up by 1.51 eV, which makes the least direct gap 4.16 eV, as in HSE06. That is also its band gap, to within 0.02 eV.", "The transition across r²SCAN+U's least direct gap, at a point near k = (0.66, −0.33, 0.27), is forbidden or nearly so: its Kane energy 2|p|²/m is under 0.01 eV. The first transition at that point whose mean Kane energy is 1 eV or more lies 2.93 eV higher. But absorption is strong just above that gap, so the transition across the least direct gap doesn't describe the edge.", "The polarisations' onsets lie close together: their spread, from where one reaches 1 per μm to where all do, is 0.06 eV.", "Up to 11 eV, the mean ε₂, smoothed by 0.1 eV, has 5 peaks, of which the lowest in energy and the most prominent are 0.70 at 4.3 eV, 0.74 at 5.4 eV, 3.0 at 7.1 eV and 1.4 at 8.0 eV.", "The remaining notes are on the crystal's structure and ground state.", "The magnetic order is undecided, since the lowest states are too close to rank with confidence.", "The crystal has moments on Pd, which has no U, and in our tests on such compounds the gap in r²SCAN+U was typically a third of HSE06's."]}, "run_times": {"this_property": ["HSE06 single point with band energies (9 atoms, 4×4×4 k-mesh, bands at 4 k-points, spin-polarised): 73 s on 16 vCPUs (Intel Xeon).", "r²SCAN+U single point with independent-particle optics (9 atoms, 294 k-points, 87 bands, k·p interpolation between the k-points, spin-polarised): 2.1 min on 4 vCPUs (Intel Xeon).", "r²SCAN+U single point with independent-particle optics (9 atoms, 294 k-points, 1 k-point for the optics, 27 empty bands, spin-polarised): 92 s on 4 vCPUs (Intel Xeon).", "Together these used 34 vCPU-minutes."]}}